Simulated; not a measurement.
{"formula": "BaMnO2", "space_group": "Pnma", "property": "Bader charges", "method": {"name": "r²SCAN+U (U = 1.7 eV on Mn), with Bader's analysis of the density", "program": "our DFT code", "known_error": "In our tests on over 100 crystals, our DFT code's and VASP's mean charges of an element differed by 0.01 e in the median, and by about 0.3 e at most, in perchlorates, where our DFT code's match a calculation with all the electrons."}, "notes": ["Sites are numbered by element in the order of the structure's list, and are given only where an element's atoms differ by 0.05 e or more.", "A Bader charge is not an oxidation state: in a salt it's usually smaller, and in an alloy it also counts how the atoms share the space.", "Our own script averages the atoms' charges, and gives any maximum of the density on a bond between two like atoms of a non-metal or metalloid to those atoms.", "The remaining notes are on the crystal's structure and ground state.", "A real form can lie above another if it is made at high pressure or temperature. DFT can also misrank two forms, as r²SCAN puts rutile above anatase, and hcp Co above bcc.", "In our tests on oxides of divalent Mn or Ni, the gap in r²SCAN with a U was mostly too narrow, by up to 1.8 eV.", "r²SCAN+U can choose the wrong magnetic order, or give one to a crystal that really has none."], "values": {"mean_charges_e": {"Ba": 1.53, "Mn": 1.31, "O": -1.42}, "charges_of_unlike_sites_e": {"Ba1": 1.49, "Ba2": 1.54, "Ba3": 1.54, "O1": -1.42, "O2": -1.37, "O3": -1.43, "O4": -1.42, "O5": -1.42, "O6": -1.42}, "mean_basin_volumes_Å3": {"Ba": 24.8, "Mn": 13.1, "O": 15.4}}, "structure": {"cell": {"a": 10.316, "b": 9.456, "c": 11.258}, "sites": [["Ba", "4c", 0.0687, 0.25, 0.3776], ["Ba", "4c", 0.0823, 0.25, 0.866], ["Ba", "8d", 0.2304, 0.0185, 0.1221], ["Mn", "8d", 0.0819, 0.6066, 0.8664], ["Mn", "8d", 0.1061, 0.6114, 0.3645], ["O", "4a", 0, 0, 0], ["O", "4c", 0.0587, 0.25, 0.1451], ["O", "4c", 0.3219, 0.25, 0.7342], ["O", "4c", 0.3513, 0.25, 0.9968], ["O", "8d", 0.0341, 0.0129, 0.7189], ["O", "8d", 0.2387, 0.044, 0.3862]], "relaxed_in": "r²SCAN+U (U = 1.7 eV on Mn)", "starting_structure": "a calculated one from the Materials Project"}, "ground_state": {"method": "r²SCAN+U", "program": "our DFT code", "energy_above_hull_meV_per_atom": 8, "magnetic_order": "antiferromagnetic"}, "notes_on_the_results": {"notes": ["The remaining notes are on the crystal's structure and ground state.", "The crystal lies 8 meV per atom above another structure of this formula, one built by analogy with a form of BaCoO₂, in space group P3_121."]}, "run_times": {"this_property": ["Our DFT code, r²SCAN+U single point with Bader charges (64 atoms, 36 k-points, spin-polarised): 8.2 min on 16 vCPUs (Intel Xeon)."]}}